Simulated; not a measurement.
{"formula": "SrCoP2O7", "space_group": "P2_1/c", "property": "relaxed structure and formation energy", "method": {"name": "r²SCAN+U (U = 2.3 eV on Co)", "program": "dft", "known_error": "On oxides and halides with a U in our tests, it missed measured formation enthalpies by 0.03 eV per atom and volumes by 1% on average. Its competing phases and elements may have used one too. Put on one zero, their energies agreed within 0.13 meV per atom in nine of ten, but about one magnetic run in fifty ended in another state."}, "notes": ["A learned potential took the relaxation's first steps, and DFT finished it. No distortion of lower symmetry was looked for, except any that an order of spins or orbitals brings, so the crystal may be unstable against one.", "The hull is built from a list of measured and predicted phases of these elements, in the same method. Most of those were relaxed by a learned potential and then loosely by DFT, which in a few left the potential's cell as it was.", "The energies of the metals with a U, and of O₂, F₂ and Cl₂, each have a shift that is fitted to measured formation enthalpies.", "A label such as P1 counts that element's sites, in the structure's order.", "The formation energy is relative to fcc Sr (ferromagnetic in r²SCAN, unlike the real metal; the moments lower that metal by about 8 meV per Sr atom), Co's fitted energy, black P (measured enthalpies usually start from red P or else from white P, which lies higher) and O₂'s fitted energy.", "Our list of phases has no other structure of this formula, so none was compared.", "In our tests on oxides, the gap in r²SCAN with a U missed measured ones by 0.5 eV on average, and was about as often too wide as too narrow.", "r²SCAN+U can choose the wrong magnetic order, or give one to a crystal that really has none."], "caution": "Some of these results are doubtful; see the notes after them.", "values": {"formation_energy_eV_per_atom": -2.644, "energy_above_hull_meV_per_atom": 0, "band_gap_eV": 3.81, "gap_is_direct": true, "least_direct_gap_eV": 3.81, "density_g_per_cm3": 3.81, "volume_Å3_per_atom": 12.71, "magnetic_order": "antiferromagnetic", "kind_of_order_is_decided_in_this_method": false, "net_moment_μB_per_formula_unit": 0.0, "dimensions_of_bonding": 3, "is_polar": false, "nearest_neighbours_Å": {"P–O": 1.51, "Co–O": 1.99, "Sr–O": 2.51}, "neighbours": {"Sr": "8 O at 2.51 to 2.77 Å [1 more O at 3.30 Å]", "Co": "5 O at 1.99 to 2.16 Å [distorted CoO₅ square pyramid]", "P1 and P2": "4 O at 1.51 to 1.61 Å", "O1, O3, O6 and O7": "1 P at 1.52 to 1.53 Å, 1 Co at 1.99 to 2.07 Å (P–O–Co 118 to 140°) and 1 Sr at 2.61 to 2.74 Å", "O2": "1 P at 1.51 Å and 2 Sr at 2.51 and 2.55 Å", "O4": "2 P at 1.61 Å (128° apart)", "O5": "1 P at 1.53 Å, 1 Co at 2.16 Å (P–O–Co 112°) and 2 Sr at 2.57 and 2.77 Å"}, "shortest_distances_of_other_pairs_Å": {"Sr–Co": 3.62}, "lowest_mixture_of_other_formulas": [{"formula": "SrCo3(P2O7)2", "space_group": "P2_1/c", "share_of_atoms": 0.667, "formation_energy_eV_per_atom": -2.396, "structure_is_from": "the Materials Project"}, {"formula": "Sr2P2O7", "space_group": "Pnma", "share_of_atoms": 0.333, "formation_energy_eV_per_atom": -3.117, "structure_is_from": "the Materials Project"}], "energy_above_that_mixture_meV_per_atom": -7}, "measured": ["Measured at an unlisted temperature: a = 5.316 Å, b = 8.257 Å, c = 13.734 Å and β = 112.64° (Acta Crystallographica C 47, 1708, 1991; COD 1001466). The relaxed volume is 0.5% larger. In the measured cell, the relaxed fractional coordinates put every atom within 0.04 Å of its measured place.", "Measured: volume 12.65 Å³/atom (diffraction)."], "structure": {"cell": {"a": 5.337, "b": 8.243, "c": 13.774, "beta": 112.68}, "sites": [["Sr", "4e", 0.0082, 0.1609, 0.2219], ["Co", "4e", 0.2829, 0.6493, 0.6048], ["P", "4e", 0.3344, 0.1996, 0.0193], ["P", "4e", 0.4176, 0.0352, 0.6655], ["O", "4e", 0.1139, 0.1846, 0.9095], ["O", "4e", 0.1935, 0.0601, 0.7053], ["O", "4e", 0.2688, 0.0986, 0.1], ["O", "4e", 0.3198, 0.1135, 0.55], ["O", "4e", 0.3179, 0.6191, 0.7655], ["O", "4e", 0.3775, 0.6668, 0.4733], ["O", "4e", 0.4784, 0.6413, 0.1525]], "relaxed_in": "r²SCAN+U (U = 2.3 eV on Co)", "before_relaxation": {"source": "a measured one from the Crystallography Open Database", "space_group": "P2_1/c", "cell": {"a": 5.316, "b": 8.257, "c": 13.734, "beta": 112.64}, "sites": [["Sr", "4e", 0.0066, 0.1608, 0.2215], ["Co", "4e", 0.2878, 0.6479, 0.6068], ["P", "4e", 0.3328, 0.1997, 0.019], ["P", "4e", 0.4168, 0.0354, 0.6652], ["O", "4e", 0.1121, 0.1838, 0.9091], ["O", "4e", 0.1963, 0.0615, 0.7073], ["O", "4e", 0.2673, 0.0982, 0.0993], ["O", "4e", 0.3161, 0.1133, 0.5491], ["O", "4e", 0.3173, 0.6188, 0.7663], ["O", "4e", 0.3798, 0.6662, 0.4728], ["O", "4e", 0.4753, 0.6403, 0.1523]]}}, "notes_on_the_results": {"notes": ["The lowest orders that were compared lie within 1 meV per magnetic atom of each other, so in this method the crystal would order only below about 10 K, if at all, unless other pairs of spins couple more strongly.", "Through its 8 O, Sr shares edges with 2 Sr, 2 Co and 1 P, and corners with 2 Co and 6 P. Through its 5 O, Co shares edges with 2 Sr, and corners with 2 Sr and 5 P. Through its 4 O, P1 shares corners with 3 Sr, 3 Co and 1 P (P–O–P 128°). Through its 4 O, P2 shares an edge with 1 Sr, and corners with 3 Sr, 2 Co and 1 P (P–O–P 128°).", "The relaxed crystal is itself among the listed phases, one from the Materials Project, and the Materials Project or the COD lists a sample in its space group.", "The magnetic order is undecided, since the lowest states are too close to rank with confidence.", "Occupations of the d shells' natural orbitals, out of 1 for each spin, with U = 2.3 eV on Co: Co, majority 1.00 × 3, 0.99 × 2 and minority 1.00, 0.99, 0.12, 0.07, 0.04.", "The electrons with a U may settle in several states, and this is the lowest that a search found in this cell.", "The band gap is direct, at the zone-boundary point k = (0, 0.5, 0). Here k is in the reciprocal axes of the conventional cell."]}, "run_times": {"relaxation_and_ground_state": ["The learned potential PET-OMat, first guess at the structure, which DFT may not use (44 atoms): 13 s on 4 vCPUs (AMD EPYC).", "r²SCAN+U single point, 26 runs: from 9 s (44 atoms, 24 k-points, light settings) to 1.8 min (44 atoms, 72 k-points, spin-polarised) on 16 vCPUs, summing to 14 min.", "r²SCAN+U search for the lowest filling of the orbitals, 2 runs (44 atoms, 6 k-points, spin-polarised, light settings): 1.7 to 8.0 min each on 4 vCPUs (AMD EPYC).", "r²SCAN+U relaxation (44 atoms, 24 k-points, spin-polarised, 7 steps): 41 s on 16 vCPUs (AMD EPYC).", "r²SCAN+U single point with band energies, 2 runs (44 atoms, 72 k-points, spin-polarised): 1.8 min (bands at 25 k-points) and 2.3 min (bands at 52 k-points) on 16 vCPUs (AMD EPYC).", "Together these used 5.6 vCPU-hours."]}}